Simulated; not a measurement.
{"film": "borosilicate glass with four B to 15 Si", "guest": "Mn", "charge": "+1", "method": "Plane-wave PAW DFT in our DFT code, at Γ, in fixed periodic cells with one added atom of the guest. Many starts were proposed by a learned potential, and r²SCAN found every structure here, with a cutoff of 330 eV, coarse grids and a held total spin. Energies are single points at those structures, with a free spin and the program's search for lower electronic states, in r²SCAN, r²SCAN+rVV10 and PBEsol at 570 eV, and in HSE06 and DD-PBE0 at 510 eV. (The cutoffs are smooth, and the program's warnings quote their upper ends, 10% higher.) Another method may prefer another site, spin or path than r²SCAN's. DD-PBE0 is PBE0 with 1/ε∞ of exact exchange, here 0.47. A full shell with a wide gap was tested for a magnetic state only in r²SCAN. There is no spin–orbit coupling, and no thermal or zero-point term. A cell's highest filled and lowest empty Kohn–Sham levels are given where they lie at the guest, shifted for its images, which can put them outside the gap.", "cells": "The film is modelled by 5 periodic cells, with no surface, which were chosen from 12 for a low energy and a wide gap. Each was built from chosen groups, with no dangling bond, by Wooten, Winer and Weaire's bond switching on our own rough springs, at a chosen 2.12 g/cm³, so its chemistry is assumed, and a deposited film has more defects. The learned potential PET-MAD-S 1.6 then relaxed each, with or without a brief anneal, and kept whichever of 40 or more local disturbances lowered it, and r²SCAN+rVV10 relaxed it to zero stress. This record uses 2 of them.", "check_against_measurements": "This film and charge haven't been checked. In the method's main check, which it missed, singly charged ions' barriers in SiO₂ and As₂Se₃ were about a quarter too low. Six looser comparisons were from 56% too low to 31% too high, and four disputed or doubtful measurements were missed by factors of 2 to 9.", "known_errors": "Cells' barriers scatter by a median 21% of their mean. A missed chain leaves a barrier too high, and a missed site too low. Searched twice as hard from another seed, 11 barriers under 2.8 eV moved by a mean of 7% (37% at worst). Higher ones are usually too high: 11 moved by a mean of 12% (39% at worst), mostly downwards. The RPA, at r²SCAN's structures, differed from 113 full shells' barriers by a mean of 4%, and VASP's r²SCAN from 14 barriers by 1%. In cells four times as large, 9 barriers at charge +1 moved by a mean of 1.4%, and 3 other saddles weren't found again. Real films have rarer and deeper traps, and other defects, than a few small cells do.", "film_alone": {"atoms_in_a_cell": {"Si": 30, "B": 8, "O": 72}, "density_g_per_cm3": 2.11, "r²SCAN_permittivity_at_Γ_as_a_median_of_three_cells": {"static": 3.62, "optical": 2.11}, "gap_at_Γ_eV": {"r²SCAN": 6.36, "r²SCAN+rVV10": 6.22, "PBEsol": 5.68, "HSE06": 7.48, "DD-PBE0": 10.54}}, "definitions": "A cell's barrier is the highest top on the lowest chain of hops found that takes the guest from its lowest site to a site at least 10 Å away, and counts from the lowest site. The search, in r²SCAN, pulled the guest from the low sites in many directions, ran elastic bands between some of them, converged the saddles that mattered, and relaxed to both sides of each. The other methods were run only at the first site and r²SCAN's one or two highest tops, so they can miss their own highest. It's that atom's own barrier, with no field and no other defect. The charge is the whole cell's, and the barrier has no correction for its images. The film's strain energy is that of its atoms as they stand, with the guest taken away, over the untouched film. Its lasting change compares the last site with the first, each emptied and relaxed. Two of the film's atoms count as bonded up to 0.33 Å over their covalent radii's sum, unless both are Si, Ge, B or P and they share two or more N, O or C neighbours. A bond is listed as broken or made only if their distance also changes by over 0.5 Å, and a metal's contacts with metals, Si or Ge aren't listed.", "this_charge's_mean_energy_over_the_stablest_at_mid-gap_eV": {"r²SCAN": 0.0, "HSE06": 0.0}, "mean_barrier_eV": {"r²SCAN": 0.59, "r²SCAN+rVV10": 0.59, "PBEsol": 0.52, "HSE06": 0.56, "DD-PBE0": 0.61}, "methods_spread_percent_of_r²SCAN's": 15, "methods_agree_on_the_cells'_order": true, "rates": {"about": "log₁₀ of the rate a second of such a move, from each method's mean barrier, with an assumed prefactor of 10¹³ a second, no field, and the film and the charge unchanged. An error of 0.2 eV is 1.5 powers of ten at 400 °C.", "100 °C": {"r²SCAN": 5.0, "r²SCAN+rVV10": 5.0, "PBEsol": 6.0, "HSE06": 5.4, "DD-PBE0": 4.8, "r²SCAN's_slowest_and_fastest_cells": [1.7, 8.3]}, "400 °C": {"r²SCAN": 8.6, "r²SCAN+rVV10": 8.6, "PBEsol": 9.1, "HSE06": 8.8, "DD-PBE0": 8.4, "r²SCAN's_slowest_and_fastest_cells": [6.8, 10.4]}}, "by_cell": {"cell 1": {"search": "158 pulls and 16 bands met 39 sites and 16 converged saddles, in 7,029 force calls, of which the last 3,605 gained little or nothing.", "barrier_eV": {"r²SCAN": 0.35, "r²SCAN+rVV10": 0.36, "PBEsol": 0.37, "HSE06": 0.28, "DD-PBE0": 0.31}, "r²SCAN": {"lowest_site": {"film's_bonds_changed": "none", "neighbours_Å": "O 2.34, O 2.36, O 2.36", "guest's_Bader_charge_e": 0.92, "cell's_moment_μB": 6.0, "guest's_Hirshfeld_moment_μB": 5.58, "highest_filled_level": {"over_the_film's_valence_edge_eV": 1.98, "share_on_the_guest": 0.72}, "lowest_empty_level": {"over_the_film's_valence_edge_eV": 3.82, "share_on_the_guest": 0.93}, "film's_strain_energy_eV": 0.54, "atoms_within_3.6_Å_of_the_guest_xyz": "O -0.79 0.51 -2.15; O -2.35 0.00 0.19; O 0.68 -1.48 -1.71; Si -0.30 -0.87 -2.88; B -2.78 -0.94 1.11; O 0.10 -3.02 0.98; O -2.30 -2.19 0.95; Si -3.01 1.54 0.12; O -2.12 2.39 1.14; Si 2.23 -2.06 -1.66; Si -1.55 1.93 -2.47; O 3.16 -0.73 -1.56"}, "highest_top": {"distance_from_the_lowest_site_Å": 2.9, "film's_bonds_changed_since_then": "none", "neighbours_Å": "O 2.20", "guest's_Bader_charge_e": 0.94, "cell's_moment_μB": 6.0, "guest's_Hirshfeld_moment_μB": 5.69, "highest_filled_level": {"over_the_film's_valence_edge_eV": 1.0, "share_on_the_guest": 0.75}, "lowest_empty_level": {"over_the_film's_valence_edge_eV": 3.19, "share_on_the_guest": 0.97}, "film's_strain_energy_eV": 0.44, "atoms_within_3.6_Å_of_the_guest_xyz": "O -0.59 2.11 0.25; O -2.13 1.11 -1.45; Si -2.14 2.26 -0.31; O 1.71 2.30 1.26; Si 0.73 3.12 0.27; O 1.69 -1.34 2.74; O -1.08 -3.35 0.55"}, "hops": [{"top_eV": 0.35, "neighbours_at_the_top_Å": "O 2.20", "next_site_eV": 0.14, "neighbours_there_Å": "O 2.36, O 2.36, O 2.56", "guest_moves_Å": 3.7, "film's_largest_move_Å": 0.3, "lesser_sites_passed": 5}, {"top_eV": 0.22, "neighbours_at_the_top_Å": "O 2.22", "next_site_eV": 0.14, "neighbours_there_Å": "O 2.33, O 2.40, O 2.46", "guest_moves_Å": 1.5, "film's_largest_move_Å": 0.3}, {"top_eV": 0.33, "neighbours_at_the_top_Å": "O 2.32, O 2.56, O 2.60", "next_site_eV": 0.16, "neighbours_there_Å": "O 2.26, O 2.33", "guest_moves_Å": 2.8, "film's_largest_move_Å": 0.4}, {"top_eV": 0.31, "neighbours_at_the_top_Å": "O 2.21, O 2.52", "next_site_eV": 0.14, "neighbours_there_Å": "O 2.28, O 2.37", "guest_moves_Å": 3.2, "film's_largest_move_Å": 0.5}, {"top_eV": 0.32, "top_is": "a site with next to no barrier beside it", "neighbours_at_the_top_Å": "O 2.28, O 2.64", "next_site_eV": 0.24, "neighbours_there_Å": "O 2.36, O 2.46, O 2.51", "guest_moves_Å": 2.7, "film's_largest_move_Å": 0.2, "lesser_sites_passed": 1}], "film's_bonds_changed_at_the_end": "none", "lasting_change_in_the_film_eV": 0.0}}, "cell 2": {"search": "101 pulls and 5 bands met 39 sites and 9 converged saddles, in 4,942 force calls, of which the last 3,883 gained little or nothing.", "barrier_eV": {"r²SCAN": 0.83, "r²SCAN+rVV10": 0.83, "PBEsol": 0.68, "HSE06": 0.83, "DD-PBE0": 0.9}, "r²SCAN": {"lowest_site": {"film's_bonds_changed": "none", "neighbours_Å": "O 2.29, O 2.30, O 2.61", "guest's_Bader_charge_e": 0.96, "cell's_moment_μB": 6.0, "guest's_Hirshfeld_moment_μB": 5.52, "highest_filled_level": {"over_the_film's_valence_edge_eV": 2.48, "share_on_the_guest": 0.64}, "lowest_empty_level": {"over_the_film's_valence_edge_eV": 4.18, "share_on_the_guest": 0.92}, "film's_strain_energy_eV": 0.46, "atoms_within_3.6_Å_of_the_guest_xyz": "O -1.91 0.32 1.21; O 0.62 -0.84 2.05; O 0.40 -2.56 0.25; O -2.46 0.39 -1.00; B -2.85 0.67 0.26; Si 1.06 -2.41 1.72; O 2.59 1.86 0.45; B 1.28 -0.09 3.04; B -2.06 0.27 2.62; O 1.60 1.18 2.77; O 1.74 2.22 -2.07"}, "highest_top": {"distance_from_the_lowest_site_Å": 11.3, "film's_bonds_changed_since_then": "none", "neighbours_Å": "O 2.28, O 2.46", "guest's_Bader_charge_e": 0.98, "cell's_moment_μB": 6.0, "guest's_Hirshfeld_moment_μB": 5.44, "highest_filled_level": {"over_the_film's_valence_edge_eV": 2.36, "share_on_the_guest": 0.59}, "lowest_empty_level": {"over_the_film's_valence_edge_eV": 3.7, "share_on_the_guest": 0.93}, "film's_strain_energy_eV": 0.49, "atoms_within_3.6_Å_of_the_guest_xyz": "O -1.49 1.67 -0.44; O -1.43 -0.36 -1.97; O 1.61 0.65 2.16; O -1.23 -2.50 -0.59; O 2.57 -1.13 0.53; O 1.11 1.42 -2.39; Si -2.39 0.92 -1.60; Si 2.91 0.30 1.21; Si -1.32 -1.99 -2.12; Si -0.85 3.18 -0.26; O 3.12 1.42 0.07; O -0.08 3.24 1.17"}, "hops": [{"top_eV": 0.58, "neighbours_at_the_top_Å": "O 2.34", "next_site_eV": 0.33, "neighbours_there_Å": "O 2.23, O 2.41", "guest_moves_Å": 5.0, "film's_largest_move_Å": 0.4, "lesser_sites_passed": 1}, {"top_eV": 0.49, "neighbours_at_the_top_Å": "O 2.25, O 2.54", "next_site_eV": 0.31, "neighbours_there_Å": "O 2.30, O 2.40, O 2.52", "guest_moves_Å": 2.5, "film's_largest_move_Å": 0.4}, {"top_eV": 0.56, "neighbours_at_the_top_Å": "O 2.34, O 2.36, O 2.54", "next_site_eV": 0.4, "neighbours_there_Å": "O 2.26, O 2.31, O 2.38", "guest_moves_Å": 3.9, "film's_largest_move_Å": 0.3}, {"top_eV": 0.83, "neighbours_at_the_top_Å": "O 2.28, O 2.46", "next_site_eV": 0.71, "neighbours_there_Å": "O 2.25, O 2.32, O 2.33", "guest_moves_Å": 2.8, "film's_largest_move_Å": 0.3}], "film's_bonds_changed_at_the_end": "none", "lasting_change_in_the_film_eV": 0.0}}}, "doubts": ["Some of these results are doubtful; see the notes after them."], "notes_on_the_results": {"doubts": ["In cell 2 a clearly lower chain goes 9.5 Å, so the barrier depends much on the distance that is asked."]}, "run_times": ["further relaxations at one charge, in r²SCAN at the searches' cutoff, in our DFT code, 2 runs (111 atoms): 250 to 258 s each on one H100.", "a stretch of the search for hops, in r²SCAN at the searches' cutoff, in our DFT code, 2 runs (111 atoms): 906 to 1,291 s each on one H100.", "single points in r²SCAN, with the search for lower states, in our DFT code, 6 runs (110 to 111 atoms): 83 to 568 s each on 8 vCPUs (AMD EPYC 9755).", "single points in r²SCAN, then r²SCAN+rVV10, then PBEsol, with the search for lower states, in our DFT code, 5 runs (111 atoms): 169 to 233 s each on 8 vCPUs (AMD EPYC 9755).", "single points in HSE06, then DD-PBE0, with the search for lower states, in our DFT code, 5 runs (111 atoms): 32 to 49 s each on one H100.", "relaxations of the film with the guest taken out, in r²SCAN at the searches' cutoff, in our DFT code, 2 runs (110 atoms): 278 to 346 s each on 4 vCPUs (AMD EPYC 9755)."]}